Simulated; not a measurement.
{"formula": "Ca4GdO(BO3)3", "space_group": "Cm", "property": "the elastic constants, and the bulk, shear and Young's moduli", "method": {"name": "small strains, starting from the crystal as relaxed in LDA", "program": "our DFT code", "run_in": "LDA", "as_run": ["Our DFT code strained the relaxed crystal, in LDA."], "in_general": "The cell is strained slightly along each independent direction, its atoms are relaxed, and the elastic constants are read from the stresses, in the ground state's own method and magnetic order. The moduli are Hill's means for a dense polycrystal at 0 K. They say how a perfect crystal gives at first, and nothing of when it yields or breaks. Our DFT code, VASP or ABINIT gives the forces and stresses, and our own scripts fit the constants to them. Outside our DFT code they also relax the atoms, and they correct VASP's stress for its cutoff."}, "notes": ["Our DFT code strained the relaxed crystal, in LDA."], "values": {"bulk_modulus_in_GPa": 116, "shear_modulus_in_GPa": 42, "Young's_modulus_in_GPa": 113}, "structure": {"cell": {"a": 7.95, "b": 15.735, "c": 3.488, "beta": 101.18}, "sites": [["Ca", "4b", 0, 0.1126, 0], ["Ca", "4b", 0.1236, 0.3168, 0.3297], ["Gd", "2a", 0.3588, 0, 0.6711], ["B", "2a", 0.7337, 0, 0.3726], ["B", "4b", 0.3108, 0.1941, 0.7572], ["O", "2a", 0.184, 0, 0.091], ["O", "2a", 0.5578, 0, 0.2721], ["O", "4b", 0.1518, 0.1715, 0.5565], ["O", "4b", 0.3207, 0.4244, 0.4225], ["O", "4b", 0.3294, 0.2692, 0.9579], ["O", "4b", 0.4504, 0.1422, 0.7527]], "relaxed_in": "LDA", "starting_structure": "a measured one from the Crystallography Open Database"}, "notes_on_the_results": {"notes": ["Elastic constants in GPa (atoms relaxed under strains of about 1%, x along a and y in the plane of a and b): C₁₁ = 181, C₁₂ = 76.7, C₁₃ = 94.3, C₂₂ = 186, C₂₃ = 77.3, C₃₃ = 177, C₄₄ = 24.6, C₅₅ = 45.7, C₆₆ = 51.5, C₁₅ = −0.1, C₂₅ = −2.0, C₃₅ = 4.1, C₄₆ = 2.5.", "A polycrystal, by Hill's mean: bulk modulus 116 GPa, shear modulus 42.2 GPa, Young's modulus 113 GPa, Poisson's ratio 0.34."]}, "run_times": {"this_calculation": ["Our DFT code, LDA relaxation in a fixed cell for the elastic constants, 9 runs (36 atoms, 54 k-points, spin-polarised): from 29 s (2 steps) to 7.3 min (11 steps) on 16 vCPUs, summing to 20 min."]}}